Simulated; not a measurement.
{"formula": "Li3Ni2F7", "space_group": "Cmc2_1", "property": "electric field gradients and quadrupole couplings", "method": {"name": "r²SCAN+U (U = 2.4 eV on Ni)", "program": "our DFT code", "known_error": "In our tests on 74 crystals, none a known magnet or with a U, 83 quadrupole couplings lay typically 10% from the measured ones, but small ones can be far off, and in four salts with nearly degenerate d orbitals Fe's Mössbauer splittings were mostly 1.6 to 3 times too large."}, "notes": ["The gradients are for atoms at rest. Vzz is the tensor's principal value of largest size. A coupling is the size of eQVzz/h, for the isotope's tabulated quadrupole moment Q (Stone, IAEA, INDC(NDS)-0833, 2021). A site's number counts its element's sites in the structure's order.", "The gradient at Ni is less sure than the known error says. In our repeats of gradients over 0.3 × 10²¹ V/m² that passed our other checks, our DFT code's and VASP's sizes differed by over a quarter at 17 of 48 sites of Ni and 12 of 44 of Ir, against 4% of all others.", "The gradients are those of the magnetic state, whose order, uneven filling of the orbitals or slight distortion can give a site a gradient or an asymmetry that the structure's symmetry forbids. Where it makes a site's atoms differ, the largest is given. An NQR line leaves out the hyperfine field of that order, which would split it.", "The remaining notes are on the crystal's structure and ground state.", "In our tests on five chlorides and bromides, the gap in r²SCAN with a U was up to 1.5 eV too narrow. We have tested no fluoride, whose gap may be several eV too narrow.", "r²SCAN+U can choose the wrong magnetic order, or give one to a crystal that really has none."], "structure": {"cell": {"a": 17.853, "b": 5.11, "c": 5.198}, "sites": [["Li", "4a", 0, 0.2427, 0], ["Li", "8b", 0.2031, 0.2775, 0.0867], ["Ni", "8b", 0.1048, 0.2481, 0.5342], ["F", "4a", 0, 0.1143, 0.622], ["F", "8b", 0.075, 0.4139, 0.2023], ["F", "8b", 0.1373, 0.0832, 0.8609], ["F", "8b", 0.2081, 0.3764, 0.4556]], "relaxed_in": "r²SCAN+U (U = 2.4 eV on Ni)", "starting_structure": "a calculated one from the Alexandria database"}, "values": {"sites": {"Li1": {"Vzz_1e21_V_per_m2": -0.108, "asymmetry": 0.45, "Vzz_axis": "at 45° to its shortest bond (to F)", "isotope": "7Li", "quadrupole_coupling_size_MHz": 0.105, "highest_NQR_line_MHz": 0.054}, "Li2": {"Vzz_1e21_V_per_m2": -0.083, "asymmetry": 0.34, "Vzz_axis": "at 61° to its shortest bond (to F)", "isotope": "7Li", "quadrupole_coupling_size_MHz": 0.08, "highest_NQR_line_MHz": 0.041}, "Ni": {"Vzz_1e21_V_per_m2": -0.93, "asymmetry": 0.6, "isotope": "61Ni", "quadrupole_coupling_size_MHz": 3.63, "highest_NQR_line_MHz": 1.92}, "F1": {"Vzz_1e21_V_per_m2": 6.65, "asymmetry": 0.11}, "F2": {"Vzz_1e21_V_per_m2": 8.05, "asymmetry": 0.56}, "F3": {"Vzz_1e21_V_per_m2": 7.75, "asymmetry": 0.63}, "F4": {"Vzz_1e21_V_per_m2": 4.59, "asymmetry": 0.3}}}, "ground_state": {"method": "r²SCAN+U", "program": "our DFT code", "energy_above_hull_meV_per_atom": 25, "magnetic_order": "antiferromagnetic"}, "run_times": {"this_property": ["Our DFT code, r²SCAN+U single point with electric field gradients (24 atoms, 200 k-points, spin-polarised): 68 s on 16 vCPUs (AMD EPYC)."]}}